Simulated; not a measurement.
{"formula": "BaAu2F12", "space_group": "P-43m", "property": "electric field gradients and quadrupole couplings", "method": {"name": "r²SCAN", "program": "dft", "known_error": "These runs use's own PAW data, which differ from the ground state's."}, "notes": ["The gradients are for atoms at rest. Vzz is the tensor's principal value of largest size. A coupling is the size of eQVzz/h, for the isotope's tabulated quadrupole moment Q (Stone, IAEA, INDC(NDS)-0833, 2021). A site's number counts its element's sites in the structure's order.", "Spin–orbit coupling is left out, which can move the gradients at and beside Au. In our tests it moved some heavy elements' by next to nothing, and Bi's in Bi₂Se₃ by over half.", "The remaining notes are on the crystal's structure and ground state.", "A real form can lie above another if it is made at high pressure or temperature. DFT can also misrank two forms, as r²SCAN puts rutile above anatase, and hcp Co above bcc.", "In our tests on compounds of Rh, Ir, Pd, Pt or Au with oxygen or a halogen, the gap in r²SCAN was typically 30 to 50% narrower than HSE06's, which may itself be too wide.", "With spin–orbit coupling a gap in r²SCAN is usually too narrow, so it needn't be nearer the real one than the gap without."], "caution": "The crystal's structure or ground state is in some doubt; see the notes after the results.", "structure": {"cell": {"a": 10.267}, "sites": [["Ba", "1a", 0, 0, 0], ["Ba", "3d", 0.5, 0, 0], ["Au", "4e", 0.2141, 0.2141, 0.2141], ["Au", "4e", 0.7164, 0.7164, 0.7164], ["F", "12i", 0.0858, 0.0858, 0.2654], ["F", "12i", 0.1578, 0.1578, 0.6496], ["F", "12i", 0.3356, 0.3356, 0.1507], ["F", "12i", 0.4049, 0.4049, 0.7804]], "relaxed_in": "r²SCAN", "starting_structure": "a measured one from the Crystallography Open Database"}, "values": {"sites": {"Ba1": {"Vzz_1e21_V_per_m2": 0.0}, "Ba2": {"Vzz_1e21_V_per_m2": -14.1, "asymmetry": 0.0, "isotope": "137Ba", "quadrupole_coupling_size_MHz": 80.3, "highest_NQR_line_MHz": 40.2}, "Au1": {"Vzz_1e21_V_per_m2": -2.78, "asymmetry": 0.0, "Vzz_axis": "along ⟨111⟩", "isotope": "197Au", "quadrupole_coupling_size_MHz": 36.8, "highest_NQR_line_MHz": 18.4}, "Au2": {"Vzz_1e21_V_per_m2": -2.64, "asymmetry": 0.0, "Vzz_axis": "along ⟨111⟩", "isotope": "197Au", "quadrupole_coupling_size_MHz": 34.9, "highest_NQR_line_MHz": 17.5}, "F1": {"Vzz_1e21_V_per_m2": 22.6, "asymmetry": 0.23}, "F2": {"Vzz_1e21_V_per_m2": 24.6, "asymmetry": 0.03}, "F3": {"Vzz_1e21_V_per_m2": 34.7, "asymmetry": 0.03}, "F4": {"Vzz_1e21_V_per_m2": 34.8, "asymmetry": 0.0}}}, "ground_state": {"method": "r²SCAN", "program": "dft", "energy_above_hull_meV_per_atom": 39, "magnetic_order": "none"}, "notes_on_the_results": {"notes": ["By Löwdin's projections in the DFT code, Au1's d orbitals hold 8.24 electrons, and dxy + dx²−y² − (dxz + dyz)/2 − dz² is +0.03, with z along the axis of Vzz; Au2's d orbitals hold 8.22 electrons, and dxy + dx²−y² − (dxz + dyz)/2 − dz² is −0.05, with z along the axis of Vzz. These counts move charge from anions to cations, so they compare only between sites with like neighbours, and to about 0.03 electron. A positive imbalance makes Vzz more positive, but uneven p orbitals, which aren't counted, often outweigh it.", "The gradient at Au1 and Au2 is less sure than the known error says. Those of linear gold(I) were 11 to 38% too small, and those of square-planar gold(III) up to 1.9 mm/s off, most of all where the measured one is near zero.", "The remaining notes are on the crystal's structure and ground state.", "The crystal's relaxation moved far from the starting structure.", "Its volume ends 12% larger than in the measured structure from which it began, which is beyond the usual error.", "The crystal lies 39 meV per atom above another structure of this formula, one built by analogy with a form of BaSb₂F₁₂, in space group P1.", "The ground state's band edges weren't searched for again with spin–orbit coupling, so its gap with that may be too wide."]}, "run_times": {"this_property": ["r²SCAN single point with electric field gradients (60 atoms, 54 k-points): 2.8 min on 4 vCPUs (Intel Xeon).", "r²SCAN single point (60 atoms, 54 k-points): 50 s on 16 vCPUs (AMD EPYC).", "Together these used 24 vCPU-minutes."]}}